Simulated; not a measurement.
{"formula": "Li2Ta2O3F6", "space_group": "P3_121", "property": "band gap under pressure", "method": {"name": "r²SCAN, from cells of slightly less and more volume with the shape and atoms relaxed, at 0 K", "program": "dft", "known_error": "In our tests of r²SCAN on nine mostly stiff crystals without moments, the gap's dE/d ln V was on average 1.0 eV from the measured one and its dE/dP 7 meV per GPa, though a soft crystal's error per GPa can be many times that."}, "notes": ["The slopes leave out spin–orbit coupling, which can change them.", "The remaining notes are on the crystal's structure and ground state.", "In a wide-gap oxide of Ti, V, Nb, Ta, Mo or W, the gap in r²SCAN is typically 0 to 15% below the measured edge of absorption, by our tests.", "With spin–orbit coupling a gap in r²SCAN is usually too narrow, so it needn't be nearer the real one than the gap without."], "caution": "Some of these results are doubtful; see the notes after them.", "structure": {"cell": {"a": 5.61, "c": 20.904}, "sites": [["Li", "6c", 0.0057, 0.4541, 0.5238], ["Ta", "6c", 0.1168, 0.332, 0.3796], ["O", "3a", 0.9133, 0, "1/3"], ["O", "6c", 0.0728, 0.5745, 0.9921], ["F", "6c", 0.1234, 0.8338, 0.2362], ["F", "6c", 0.1682, 0.3574, 0.8833], ["F", "6c", 0.2872, 0.6371, 0.4436]], "relaxed_in": "r²SCAN", "starting_structure": "a calculated one from the Materials Project"}, "values": {"gap_slope_with_pressure_meV_per_GPa": null, "gap_slope_with_log_volume_eV": null, "least_direct_gap_slope_with_log_volume_eV": null, "hydrostatic_bulk_modulus_GPa": 47.3}, "ground_state": {"method": "r²SCAN", "program": "dft", "energy_above_hull_meV_per_atom": 0, "band_gap_eV": 4.43, "band_gap_with_spin_orbit_eV": 4.28, "magnetic_order": "none"}, "notes_on_the_results": {"notes": ["With 2% less and more volume (steps of 0.02 in ln V), and the shape and atoms relaxed, the pressure changes by +0.89 and −1.00 GPa, which is a bulk modulus of 47.3 GPa. Each 1% of volume changes a by 0.29% and c by 0.43%.", "The r²SCAN gap changes by +53 meV when squeezed and by −35 meV when stretched. Those make no single slope. The squeezed side alone gives a dE/d ln V of −2.66 eV and the stretched side −1.76, and neither counts as a result.", "The least direct gap changes by +57 meV when squeezed and by −38 meV when stretched. Those make no single slope. The squeezed side alone gives a dE/d ln V of −2.85 eV and the stretched side −1.89, and neither counts as a result.", "The remaining notes are on the crystal's structure and ground state.", "The ground state's band edges weren't searched for again with spin–orbit coupling, so its gap with that may be too wide."]}, "run_times": {"this_property": ["r²SCAN relaxation in a fixed cell, 7 runs (39 atoms, 98 k-points): from 21 s (2 steps) to 62 s (7 steps) on 16 vCPUs (AMD EPYC), summing to 4.5 min.", "r²SCAN single point with band energies, 3 runs (39 atoms, 36 k-points): from 14 s to 16 s (both of those: bands at 15 k-points) on 16 vCPUs (AMD EPYC), summing to 45 s.", "Together these used 84 vCPU-minutes."]}}